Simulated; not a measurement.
{"formula": "C14H14BrNO5", "space_group": "P2_1", "property": "orbital make-up of the electronic states", "method": {"name": "r²SCAN+rVV10, with Löwdin's projections of the states", "program": "our DFT code", "known_error": "In our tests on 61 crystals, our DFT code and VASP agreed within 0.05 eV on a centre and 1 point on a share nine times in ten, but another choice of orbitals often changes a share by 10 to 60% of itself, and typically moves a centre by 0.1 eV, or by 0.3 for an early metal's d and 0.7 for a metal's p."}, "notes": ["Our DFT code projects the states on free atoms' orbitals, made orthogonal by Löwdin's method, and our own script averages over energy, so counts and shares are approximate.", "A shell's centre is the mean energy of the middle 80% of its filled states, over all its element's atoms, and its marks are the means around their 10% and 90% points. Its count includes its share of the bonds, so a formally empty shell has one too.", "Energies are from the valence-band top, and states are counted down to −12 eV. A shell may have gaps between its marks, so its centre is a mean and needn't be a level. Weight in a distant band can pull a mark far out, and the centre too.", "The shares of the highest filled and the lowest empty state are means over any states that are degenerate with them. Those within 0.3 eV can differ, since a flatter band nearby can outweigh that state.", "The rest of the states lies in shells that aren't named, such as most elements' outer s, or in no orbital, as between the atoms.", "These states are calculated without spin–orbit coupling, which would split Br 4p."], "caution": "Some of these results are doubtful; see the notes after them.", "values": {"filled_shells": {"C 2p": {"electrons_per_atom": 2.7, "centre_eV": -5.32, "lower_mark_eV": -9.7, "upper_mark_eV": -1.8}, "H 1s": {"electrons_per_atom": 0.7, "centre_eV": -5.65, "lower_mark_eV": -10.1, "upper_mark_eV": -3.1}, "O 2p": {"electrons_per_atom": 4.4, "centre_eV": -4.55, "lower_mark_eV": -9.2, "upper_mark_eV": -1.7}, "N 2p": {"electrons_per_atom": 1.9, "centre_eV": -8.62, "lower_mark_eV": -9.6, "upper_mark_eV": -6.3}, "Br 4p": {"electrons_per_atom": 5.0, "centre_eV": -2.5, "lower_mark_eV": -5.6, "upper_mark_eV": -1.0}}, "shares_within_0.3_eV_of_the_valence_band_top_percent": {"C 2p": 59, "Br 4p": 33, "O 2p": 7, "the rest": 1}, "shares_within_0.3_eV_of_the_conduction_band_bottom_percent": {"O 2p": 52, "N 2p": 39, "C 2p": 4, "H 1s": 2, "the rest": 3}, "shares_of_the_highest_filled_state_percent": {"C 2p": 58, "Br 4p": 34, "O 2p": 6, "the rest": 1}, "shares_of_the_lowest_empty_state_percent": {"O 2p": 51, "N 2p": 39, "C 2p": 4, "H 1s": 2, "the rest": 4}}, "structure": {"cell": {"a": 9.898, "b": 6.979, "c": 11.004, "beta": 116.38}, "sites": [["C", "2a", 0.0278, 0.0076, 0.2161], ["C", "2a", 0.0193, 0.5814, 0.5938], ["C", "2a", 0.0477, 0.5, 0.0549], ["C", "2a", 0.1031, 0.9866, 0.0381], ["C", "2a", 0.1238, 0.5135, 0.8762], ["C", "2a", 0.1411, 0.9925, 0.1754], ["C", "2a", 0.1611, 0.513, 0.0141], ["C", "2a", 0.1722, 0.6537, 0.6938], ["C", "2a", 0.2383, 0.5276, 0.8217], ["C", "2a", 0.2776, 0.3315, 0.7823], ["C", "2a", 0.2804, 0.6722, 0.6302], ["C", "2a", 0.326, 0.4769, 0.5997], ["C", "2a", 0.3957, 0.3448, 0.7239], ["C", "2a", 0.4278, 0.1506, 0.6805], ["H", "2a", 0.1506, 0.7959, 0.7241], ["H", "2a", 0.1904, 0.9706, 0.0053], ["H", "2a", 0.1776, 0.2586, 0.7071], ["H", "2a", 0.2286, 0.7579, 0.5379], ["H", "2a", 0.2581, 0.9839, 0.2498], ["H", "2a", 0.2276, 0.4038, 0.5221], ["H", "2a", 0.278, 0.5251, 0.0879], ["H", "2a", 0.3403, 0.596, 0.8974], ["H", "2a", 0.3243, 0.0851, 0.6056], ["H", "2a", 0.3797, 0.7506, 0.7015], ["H", "2a", 0.4086, 0.4915, 0.5594], ["H", "2a", 0.4733, 0.0349, 0.1388], ["H", "2a", 0.48, 0.054, 0.7668], ["H", "2a", 0.5063, 0.1707, 0.6364], ["O", "2a", 0.0289, 0.0838, 0.5281], ["O", "2a", 0.0733, 0.0118, 0.3549], ["O", "2a", 0.3116, 0.0267, 0.8759], ["O", "2a", 0.4143, 0.2624, 0.0141], ["O", "2a", 0.4641, 0.913, 0.177], ["N", "2a", 0.3374, 0.1973, 0.8999], ["Br", "2a", 0.0993, 0.5059, 0.2432]], "relaxed_in": "r²SCAN+rVV10", "starting_structure": "a measured one from the Crystallography Open Database"}, "ground_state": {"method": "r²SCAN+rVV10", "program": "our DFT code", "energy_above_hull_meV_per_atom": 320, "magnetic_order": "none"}, "notes_on_the_results": {"notes": ["What a shell has below the lowest energy that is counted, as in the 2s bands of N, O and F, is left out, so its count can be short. That limit may run through a band here, so the marks and centres of H 1s may depend on it.", "The remaining notes are on the crystal's structure and ground state.", "In our tests on crystals of molecules, so narrow a gap in r²SCAN+rVV10 was typically 25 to 40% narrower than HSE06's, which may itself be too narrow."]}, "run_times": {"this_property": ["Our DFT code, r²SCAN+rVV10 single point with density of states (70 atoms, 36 k-points, 336-point k-mesh for the density of states): 7.0 min on 16 vCPUs (Intel Xeon)."]}}